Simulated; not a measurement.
{"material": "amorphous Ge₁₀Se₆₂Te₂₈", "family": "selector and phase-change alloys", "design": {"base": "Se", "second": "Ge", "second_percent": 10, "third": "Te", "third_percent": 28, "fourth": null, "fourth_percent": 0}, "nominal_atomic_percent": {"Ge": 10.0, "Se": 62.0, "Te": 28.0}, "method": "One cell of this glass, which learned potentials quenched from the melt and DFT then relaxed. One cell's values scatter about the glass's. The melts were cooled under a load, which was chosen to bring six trial glasses near their measured densities. So fast a quench leaves more disorder than a real glass has, and the composition may really crystallise or unmix. VASP then calculated the cells in r²SCAN+rVV10 at one k-point, without spin. A cell counts as relaxed if no force is over 0.15 eV/Å. A learned potential proposes how the ions follow a strain or a field, and directions in which it slides are pinned. That can leave one cell's modulus a fifth too high. The moduli are Voigt's averages, an upper bound. Neighbours are counted within 0.4 Å of the sum of their covalent radii but not across four-membered rings, and their means are over the atoms. The mean bond length averages each kind of bond's median. The formation energy is from the elements' crystals and molecules, whose runs had their own cutoff and k-meshes, with no correction. The electrons' responses are plain r²SCAN's. The spectrum is of independent electrons on a finer mesh, with the empty bands raised by HSE06's shift. Tauc's line is fitted where α is 100,000 to 400,000 per cm. The index is at 1550 nm, from that spectrum alone. The index leaves out the defects' absorption, below the Tauc gap or under 0.25 eV in r²SCAN. A nearly gapless cell's index can be a fifth from the others'.", "check_against_measurements": {"summary": "Against measurements on chalcogenide films and glasses, this method's mean error, and its root-mean-square error in a change, were: density 3% low and 4% (32 cases, and 1 with no value); Young's modulus 14% low and 20% (32 cases); index 7% high and 11% (18 cases); dielectric constant κ 4% high and 24% (8 cases, and 2 with no value); Tauc gap 22% low and 29% (27 cases). Over amorphous materials of all sorts, they were 1% high and 2% for 50 bond lengths, and 1% high and 13% for 53 coordination numbers. Between like materials the Tauc gap did no better than predicting no change. There were too few cases to judge dielectric constant κ. No formation energy or thermal conductivity was compared.", "properties": {"density": {"bar": "met", "least_change_taken_as_resolved": "10%"}, "Young's modulus": {"bar": "missed, with an error in a change of 20%, against a bar of 13% and 44% for predicting no change", "least_change_taken_as_resolved": "22%"}, "refractive index": {"bar": "missed, with an error in a change of 11%, against a bar of 3.5% and 22% for predicting no change", "least_change_taken_as_resolved": "13%"}, "mean bond length": {"bar": "missed, with an error in a change of 2.7% among films, against a bar of 2% and 22% for predicting no change", "least_change_taken_as_resolved": "4%"}, "mean coordination number": {"bar": "missed, with an error in a change of 13% (15% among films), against a bar of 10% and 69% for predicting no change", "least_change_taken_as_resolved": "17%"}}, "failed": {"Tauc gap, between like materials": "an error in a change of 29%, against a bar of 9% and 24% for predicting no change"}}, "atoms_in_the_cell": {"Ge": 10, "Se": 62, "Te": 28}, "density_g_per_cm3": 4.7, "youngs_modulus_gpa": 15.255, "mean_coordination": 2.24, "mean_bond_length_angstrom": 2.487, "formation_energy_ev_per_atom": 0.002, "refractive_index": 3.169, "tauc_gap_ev": 0.936, "bulk_modulus_gpa": 12.114, "shear_modulus_gpa": 5.912, "electronic_dielectric_constant": 9.249, "hse06_gap_between_levels_at_gamma_ev": 0.911, "failures": [], "structure_from_the_learned_potential": {"cubic_cell_side_angstrom": 14.833, "positions_angstrom": {"Ge": [[7.164, 4.605, 0.345], [12.189, 10.063, 14.223], [13.415, 8.659, 11.131], [13.631, 9.101, 2.664], [11.343, 2.812, 14.244], [10.631, 2.384, 11.287], [4.828, 6.324, 13.29], [8.806, 6.735, 9.293], [6.382, 8.744, 11.239], [9.982, 5.928, 6.54]], "Se": [[5.082, 7.353, 9.819], [11.28, 12.017, 0.331], [1.852, 13.853, 1.188], [12.215, 3.846, 12.278], [3.322, 6.471, 6.621], [8.244, 5.158, 10.984], [7.355, 2.433, 1.251], [3.985, 1.083, 2.671], [12.793, 2.584, 8.591], [3.49, 6.805, 0.373], [14.803, 1.656, 14.352], [14.597, 4.639, 1.142], [0.13, 14.722, 12.826], [10.424, 1.56, 3.193], [11.061, 6.678, 8.546], [0.627, 12.889, 14.335], [1.194, 2.964, 11.032], [10.368, 9.564, 12.77], [2.013, 10.197, 10.076], [8.592, 6.839, 3.236], [12.292, 10.678, 3.857], [7.988, 14.296, 10.707], [8.371, 10.098, 5.609], [5.571, 10.971, 11.738], [7.224, 10.378, 2.235], [7.876, 12.088, 9.885], [14.762, 6.819, 10.67], [6.699, 3.09, 7.355], [13.954, 7.208, 4.052], [6.755, 7.723, 13.341], [9.258, 5.501, 14.357], [3.592, 10.367, 12.882], [4.086, 10.679, 0.33], [11.679, 14.092, 5.875], [12.538, 8.155, 0.777], [5.595, 4.492, 4.032], [3.452, 6.698, 11.373], [4.747, 3.416, 6.115], [14.759, 12.879, 4.792], [9.565, 1.578, 13.249], [5.633, 4.108, 13.419], [14.123, 10.223, 12.795], [10.311, 3.571, 6.337], [4.997, 2.119, 10.675], [3.584, 8.748, 3.497], [8.394, 8.968, 10.014], [12.766, 1.283, 0.588], [10.576, 7.34, 4.782], [8.509, 13.985, 1.295], [10.733, 4.456, 1.004], [1.257, 3.361, 7.1], [11.691, 0.796, 9.855], [7.706, 6.249, 7.235], [1.318, 7.839, 6.993], [6.23, 6.135, 1.847], [9.673, 0.086, 4.844], [6.658, 0.74, 7.625], [9.043, 3.318, 9.773], [0.844, 10.102, 1.911], [5.984, 11.521, 8.502], [13.303, 9.909, 9.022], [11.397, 7.647, 11.921]], "Te": [[3.824, 13.518, 6.117], [7.396, 12.489, 14.353], [2.911, 1.252, 11.856], [12.34, 3.257, 4.745], [7.87, 3.067, 3.663], [4.851, 8.18, 5.538], [12.816, 12.64, 2.34], [6.604, 12.01, 6.061], [4.359, 13.199, 0.621], [10.273, 12.996, 7.74], [1.44, 7.915, 14.136], [0.405, 1.72, 8.91], [5.437, 0.347, 4.583], [1.418, 12.623, 10.093], [10.42, 10.337, 7.161], [0.885, 0.298, 5.39], [2.034, 10.158, 7.435], [4.34, 0.428, 8.7], [0.228, 2.04, 3.251], [6.34, 14.444, 12.655], [13.443, 12.355, 9.522], [14.023, 4.77, 6.637], [1.016, 6.143, 2.693], [14.792, 5.779, 13.268], [2.757, 3.286, 3.396], [8.597, 12.268, 3.329], [1.961, 10.977, 4.044], [9.073, 8.725, 1.66]]}}, "structure_relaxed_by_dft": {"cubic_cell_side_angstrom": 14.81, "positions_angstrom": {"Ge": [[7.161, 4.541, 0.313], [12.134, 9.93, 14.303], [13.239, 8.645, 11.091], [13.597, 9.107, 2.746], [11.282, 2.829, 14.182], [10.551, 2.45, 11.195], [4.809, 6.289, 13.142], [8.754, 6.736, 9.249], [6.364, 8.801, 11.146], [10.103, 5.816, 6.599]], "Se": [[5.074, 7.438, 9.703], [11.271, 11.94, 0.352], [1.74, 13.715, 1.256], [12.199, 3.822, 12.201], [3.901, 6.308, 6.402], [8.065, 5.153, 10.898], [7.39, 2.376, 1.21], [3.745, 1.335, 2.681], [12.738, 2.419, 8.417], [3.444, 6.759, 0.216], [14.696, 1.517, 14.298], [14.493, 4.86, 1.464], [0.019, 14.579, 12.799], [10.385, 1.575, 3.117], [11.061, 6.582, 8.658], [0.605, 12.75, 14.32], [1.118, 3.046, 11.124], [10.278, 9.449, 12.877], [2.156, 10.062, 9.993], [8.842, 6.843, 3.388], [12.143, 10.63, 3.873], [7.944, 14.4, 10.885], [8.178, 10.131, 5.663], [5.652, 11.02, 11.767], [7.245, 10.316, 2.207], [7.914, 12.254, 9.976], [14.721, 6.844, 10.578], [6.659, 2.795, 7.297], [14.272, 7.463, 4.324], [6.763, 7.659, 13.192], [9.193, 5.532, 14.287], [3.597, 10.501, 12.858], [4.081, 10.646, 0.333], [11.665, 13.973, 5.731], [12.544, 8.017, 0.893], [5.738, 4.64, 3.725], [3.449, 6.659, 11.214], [4.738, 2.986, 5.948], [14.557, 12.544, 4.935], [9.489, 1.637, 13.157], [5.575, 4.053, 13.414], [14.043, 10.079, 12.821], [10.47, 3.471, 6.312], [4.93, 2.183, 10.836], [3.626, 8.716, 3.352], [8.339, 9.003, 9.85], [12.637, 1.284, 0.62], [10.738, 7.33, 4.908], [8.585, 13.932, 1.26], [10.693, 4.496, 0.948], [1.31, 3.196, 7.099], [11.578, 0.827, 9.737], [7.786, 6.12, 7.139], [1.714, 7.256, 7.223], [6.34, 6.108, 1.934], [9.654, 0.087, 4.789], [6.368, 0.506, 7.82], [8.96, 3.355, 9.675], [0.763, 10.155, 1.906], [6.026, 11.878, 8.537], [13.16, 9.953, 9.034], [11.271, 7.552, 11.93]], "Te": [[3.283, 13.846, 6.238], [7.341, 12.406, 14.404], [2.823, 1.366, 12.014], [12.54, 3.202, 4.666], [8.021, 3.036, 3.597], [5.026, 8.293, 5.42], [12.791, 12.575, 2.382], [6.857, 12.247, 6.105], [4.276, 13.16, 0.792], [10.316, 13.014, 7.702], [1.458, 7.993, 13.988], [0.412, 1.687, 9.04], [5.165, 0.684, 4.62], [1.576, 12.471, 9.757], [10.35, 10.377, 7.143], [0.812, 14.777, 5.524], [1.837, 9.696, 7.369], [4.035, 0.581, 8.936], [0.282, 2.698, 2.753], [6.247, 14.396, 12.824], [13.54, 12.331, 9.726], [14.204, 4.692, 6.413], [1.236, 6.503, 2.754], [0.003, 5.902, 12.971], [2.843, 3.809, 3.303], [8.539, 12.287, 3.322], [1.899, 10.734, 4.108], [9.117, 8.682, 1.691]]}}, "run_times": ["melt and quench on a learned NEP in LAMMPS, and an anneal on PET-MAD-S 1.6, 6 runs (100 atoms): 1,159 to 1,226 s each on 4 vCPUs (AMD EPYC).", "r²SCAN+rVV10 relaxation in VASP, 6 runs (100 atoms): 661 to 3,558 s each on 16 vCPUs (AMD EPYC, Intel Xeon).", "r²SCAN response to a field in VASP, with no result, 3 runs: 93 to 183 s each on 16 vCPUs (AMD EPYC, Intel Xeon).", "r²SCAN+rVV10 elastic constants in VASP, with no result, 2 runs: 361 to 1,654 s each on 16 vCPUs (AMD EPYC).", "HSE06 levels in VASP, 4 runs (100 atoms): 167 to 298 s each on 16 vCPUs (AMD EPYC, Intel Xeon).", "r²SCAN optical spectrum in VASP, 4 runs (100 atoms): 429 to 989 s each on 16 vCPUs (AMD EPYC, Intel Xeon).", "r²SCAN response to a field in VASP (100 atoms): 2,417 s on 16 vCPUs (AMD EPYC).", "r²SCAN+rVV10 force constants in VASP (100 atoms): 762 s on 16 vCPUs (AMD EPYC).", "r²SCAN+rVV10 elastic constants in VASP, 4 runs (100 atoms): 1,343 to 1,571 s each on 16 vCPUs (AMD EPYC, Intel Xeon)."]}